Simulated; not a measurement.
{"formula": "K5HBr4", "space_group": "I4/mmm", "property": "band gap", "method": {"name": "HSE06, without phonons or spin–orbit coupling, but for the values that name the coupling", "program": "dft"}, "notes": ["Coordinates of k are in the reciprocal axes of the conventional cell."], "values": {"band_gap_eV": 4.29, "gap_type": "indirect", "valence_top_at": "zone-boundary point k = (0.5, 0.5, 0.5)", "conduction_bottom_at": "zone-boundary point k = (0, 0, 1)", "least_direct_gap_eV": 4.73, "least_direct_gap_at": "zone-boundary point k = (0.5, 0, 0.5)", "band_gap_with_spin_orbit_eV": 4.29}, "structure": {"cell": {"a": 4.572, "c": 31.931}, "sites": [["K", "2a", 0, 0, 0], ["K", "4e", 0, 0, 0.2001], ["K", "4e", 0, 0, 0.4073], ["H", "2b", 0, 0, 0.5], ["Br", "4e", 0, 0, 0.0987], ["Br", "4e", 0, 0, 0.3027]], "relaxed_in": "r²SCAN+rVV10", "starting_structure": "a calculated one from the Alexandria database"}, "ground_state": {"method": "r²SCAN+rVV10", "program": "dft", "energy_above_hull_meV_per_atom": 27, "band_gap_eV": 3.74, "magnetic_order": "none"}, "notes_on_the_results": {"notes": ["Spin–orbit coupling doesn't change the gap in r²SCAN on this structure, and so is taken not to change HSE06's."], "on_the_method": {"known_error": "In our tests on ten ionic halides to which it gave 4 to 6 eV, HSE06 was 1.1 to 2.6 eV narrower than the measured band gap."}}, "run_times": {"this_property": ["HSE06 single point with band energies (10 atoms, 25 k-points, bands at 6 k-points): 5 s on 16 vCPUs (AMD EPYC).", "r²SCAN single point, 2 runs (10 atoms): 6 s (25 k-points) and 13 s (128 k-points) on 4 vCPUs (Intel Xeon).", "r²SCAN single point with band energies, 3 runs (10 atoms, 25 k-points): from 14 s (bands at 11 k-points) to 21 s (bands at 40 k-points) on 4 vCPUs (Intel Xeon), summing to 50 s.", "r²SCAN+SOC single point with band energies (10 atoms, 25 k-points, with a search for the band edges over many further k-points): 9 s on 16 vCPUs (Intel Xeon).", "Together these used 8.3 vCPU-minutes.", "Of these, the runs added for a study of the band edges with spin–orbit coupling (methods run: r²SCAN, r²SCAN+SOC) used 7.0 vCPU-minutes.", "A calculation may also rest on runs that weren't added for it."]}}